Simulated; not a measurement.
{"formula": "Mg2C", "space_group": "Fm-3m", "property": "point defect", "of": {"defect": "Mg vacancy"}, "method": {"name": "r²SCAN supercell at one k-point, searched from several starting structures in PBEsol, corrected for its size, and set against HSE06's band edges", "program": "VASP 6.6.1, with our DFT code for the band edges and the permittivity, and pydefect 0.10.1 for the correction", "known_error": "This sort of defect wasn't checked systematically, but donors' levels deeper than 0.1 eV were 0.4 eV from measured ones on average, and anion vacancies' 0.6 eV; formation energies were 0.5 eV off for Schottky and Frenkel pairs, nearly all in halides, and a like calculation of neutral oxygen vacancies was 0.8 eV off."}, "notes": ["Aligned by the mean electrostatic potential, HSE06's valence-band top lies 0.40 eV below r²SCAN's, and its conduction-band bottom 0.11 eV below r²SCAN's, whose gap is 1.11 eV with the supercell's settings. Unless it is said below, a deep level stays put while those edges move, so its depth changes by that edge's shift.", "At a charge of 0 or above, the vacancy's holes can bond the anions around it in many ways. So further starting structures brought those anions together, or moved one towards the empty site. The most promising new structures, if any, were also relaxed in r²SCAN, and count where it finds them clearly lower. A still lower one isn't ruled out.", "Only the nearest neighbours are listed, so longer bonds may be left out.", "The remaining notes are on the crystal's structure and ground state.", "The gap in r²SCAN is typically 20 to 30% too narrow, by our tests."], "caution": "Some of these results are doubtful; see the notes after them.", "values": {"host_band_gap_eV": 1.4, "stable_charges": null, "transition_levels": [{"charges": "0/-2", "above_valence_band_eV": null, "below_conduction_band_eV": null}], "formation_energy_with_fermi_level_at_valence_band_top_eV": {"0": null, "-2": 3.06}, "formation_energy_with_fermi_level_in_mid_gap_eV": 1.66, "growth_for_these_energies": {"favours_the_defect": "most", "chemical_potentials_from_elements_at_0_K_eV": {"Mg": 0.0}, "in_equilibrium_with": ["the phases into which the crystal would decompose, in its place", "elemental Mg"]}}, "structure": {"cell": {"a": 5.422}, "sites": [["Mg", "8c", 0.25, 0.25, 0.25], ["C", "4a", 0, 0, 0]], "relaxed_in": "r²SCAN", "starting_structure": "a calculated one from the Materials Cloud three-dimensional crystals database, as copied in the data set Massive Atomic Diversity"}, "ground_state": {"method": "r²SCAN", "program": "our DFT code", "energy_above_hull_meV_per_atom": 161, "magnetic_order": "none"}, "notes_on_the_results": {"notes": ["Charges from +2 to −2 were calculated, in a supercell of 60 atoms whose images lie 10.1 Å apart. There, at one mean-value k-point, away from Γ, VASP relaxed 14 defect structures with PBEsol, and then, with r²SCAN, the best at each charge that the defect held. A relaxation stops, often at its first step in the second functional, once it is predicted to gain under 4 meV more in the first or 8 meV in the second, and that gain is counted. One that runs out of steps may have up to 50 meV left. The size correction (after Kumagai and Oba) uses a static permittivity of 15.1.", "The level (0/−2) isn't given: a further hole may well be held like the one before it, but this method can't show how deeply.", "At a charge of −2, its 4 nearest C (at first 2.35 Å away) move about 0.15 Å outwards, and its 6 nearest Mg (at first 2.71 Å away) move about 0.35 Å inwards. At a charge of +2, one C atom nearby moves 2.9 Å, into the empty site, and then has 1 C at 1.28 Å.", "These energies put the crystal 161 meV per atom above its competing phases of other formulas, so it is taken as level with them, which narrows the chemical potentials' range or fixes them.", "The following capture's numbers are only for information, and aren't settled, since the energy of one of its two charges isn't. At a charge of +1 the defect can capture a hole from the valence-band top, which frees 0.91 eV. The atoms then move, by 1.9 amu^½ Å in mass-weighted distance, and give 0.38 eV to phonons, so the emission peaks at 0.53 eV. Of that relaxation, 0.11 eV is the correction for the cell's size, mostly for the ions' polarisation beyond it. The motion and its forces are only those within the cell. By the forces that set off that motion, the phonons' mean energy is 109 meV, and so the Huang–Rhys factor is 3.5. That makes the band 0.48 eV wide at half its height in the cold, and 0.49 eV at 300 K. The two states' parabolas cross 0.19 eV up, which is the classical barrier to capture without light. Any error in HSE06's gap passes into these energies. This capture is at the level (+2/+1), 0.91 eV above the valence-band top and 0.48 eV below the conduction-band bottom. That isn't among the levels above, since the state at a charge of +1 misses being stable by 0.47 eV where it comes nearest. In that state, with one unpaired electron and 59% of the atoms' spin on two C, one C atom nearby moves 2.9 Å, into the empty site, and then has 1 C at 1.32 Å.", "These further numbers aren't settled. By r²SCAN's own states, at +2, +1, 0 and −2, (+2/−2) lies 0.44 eV above the valence-band top. With a calculated band mass of 1.5 free-electron masses, a hydrogen-like model would bind the hole at a charge of −1 by roughly 0.36 eV, though it doesn't hold for so tight an orbit.", "A charge of −1 may be stable too, since there is only a bound on its energy. Whether a charge more positive than 0 is stable isn't known, since that turns on an energy that this method can't give.", "These numbers aren't settled, and are only for information. The charges that came out stable are +2 and −2. With the Fermi level at the valence-band top, the formation energy came out at 1.30 eV at a charge of +2, 2.21 eV at +1 and 2.72 eV or less at 0. A bound isn't a run's energy, but that of the next charge with a weakly bound carrier added. Counted from the valence-band top, the runs put the level (+2/−2) at 0.44 eV.", "No growth is in equilibrium with so unstable a crystal. Its own atoms' chemical potentials are on average 0.16 eV higher than those that are used, and one element's may be many times that, which would shift the formation energies, but not the levels."]}, "run_times": {"this_property": ["Our DFT code, r²SCAN single point (3 atoms, 6×6×6 k-mesh): 4 s on 4 vCPUs (AMD EPYC).", "Our DFT code, HSE06 single point with band energies, 2 runs (3 atoms, 7×7×7 k-mesh): 7 s (bands at 1 k-point) and 10 s (bands at 3 k-points) on 16 vCPUs (AMD EPYC).", "Our DFT code, r²SCAN single point with band energies (3 atoms, 432 k-points, bands at 4 k-points): 4 s on 4 vCPUs (AMD EPYC).", "Our DFT code, r²SCAN DFPT Γ-point phonons, permittivity and Born charges with their ground state (3 atoms, 7×7×7 k-mesh, further k-points of its own for the field's response): 9 s on 4 vCPUs (AMD EPYC).", "pydefect, finite-size charge corrections, 16 runs: 2 s each on 4 vCPUs, summing to 32 s.", "Its runs, timed or not, include those on the perfect crystal, and any on an element, but not those behind its hull of competing phases."]}}